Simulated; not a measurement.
{"material": "ZrGa₂ on AlGaAs₂(001)", "family": "metallic compounds on III–V and II–VI semiconductors", "design": {"semiconductor": "AlGaAs2", "face": "(001)", "contact": "ZrGa2"}, "name": "ZrGa₂ on AlGaAs₂(001)", "semiconductor": "AlGaAs2", "semiconductor_face": "(001)", "contact": "ZrGa2", "contact_structure": "relaxed from COD 1522709", "contact_space_group": "Cmmm", "spin": "none, so any magnetic order is left out", "terminating_element": null, "segregated_element": null, "method": "Periodic cells of alternating semiconductor and contact, each with two interfaces and its own orientation of the contact, which takes the strain. The learned potential PET-MAD chose each cell's endings and arrangement. Our DFT code then relaxed all but the semiconductor's middle in r²SCAN (PAW, 480 eV). A barrier joins r²SCAN's Fermi level to the bulk's HSE06 band edges through the electrostatic potential in that middle, with spin–orbit coupling in the valence edge. It and the interface energy are means of the cell's two interfaces. The interface energy is against the bulk semiconductor and the strained contact, whose strain energy is the learned potential's, at the chemical potentials given, which are in the middle of any range that is left free, and against the pure element for any added atoms. That with no reservoir has each cell at the potentials that favour it least, of those that the two crystals allow with the difference between the two mixed elements held as given. A relaxation has settled once its forces are under 0.12 eV/Å and the next step promises under 0.03 eV, or once they are under 0.35 eV/Å and two steps have gained under 0.03 eV.", "check_against_measurements": {"summary": "This method failed its comparison with measurements on such contacts. Against 47 published barriers of cleanly laid contacts on III–V crystals, nearly all pure metals and two on an antimony-covered face, it was 0.30 eV off (root mean square), and 0.19 eV too low on average. The difference between two contacts on one crystal was 0.22 eV off, which is worse than the 0.17 eV of predicting none, though the difference between two semiconductors under one metal did beat that. These compounds, the ordered alloys and interface energies are unchecked. So these values are this method's, and aren't known to be a real contact's.", "properties": {}}, "notes": ["arsenic's chemical potential is against its layers as r²SCAN relaxed them, which lie much further apart than in grey arsenic", "every interface is clean and at 0 K; the search lets the outer 3 to 4 Å of each crystal mix, which for a reactive metal can take up most or all of the contact, as that may be only 11 Å thick", "the search is short and can miss the lowest arrangement, and the barriers have no image lowering or band bending", "the k-mesh is shifted to leave out the zone's centre, so states at a band's very edge aren't sampled; a negative barrier means that the Fermi level lies in the band, and its size is rough", "VASP supplied the band edges' small steps from the k-mesh to the true extrema, and the spin–orbit shift", "the two mixed elements' chemical potentials differ as the energies of formation of AlAs and GaAs do, or as nearly as the contact allows", "AlGaAs₂ is an ordered crystal, which stands for the alloy with equal parts", "a parent compound's calculated gap is 0.2 to 0.4 eV too narrow, so this crystal's is probably narrower than the real alloy's"], "caution": "Some of these results are doubtful; see the notes after them.", "electron_barrier_eV": 0.96, "hole_barrier_eV": 0.78, "hse06_band_gap_eV": 1.74, "interface_energy_J_per_m2": 0.55, "interface_energy_with_no_reservoir_J_per_m2": 1.41, "values_are": "means over the cells", "cells_without_a_result": 0, "barrier_standard_error_eV": 0.23, "barrier_standard_error_is": "from the difference between a cell's two interfaces", "chemical_potentials_against_the_elements_eV": {"Al": -0.79, "Ga": -0.45, "As": -0.45, "Zr": -0.96}, "cells": [{"contact_face": "(010)", "contact_strains_percent": [0.8, -2.7], "area_angstrom2": 64.5, "formula": "Al16As36Ga56Zr25", "electron_barrier_eV": 1.01, "hole_barrier_eV": 0.73, "interface_energy_J_per_m2": 0.41, "rough_electron_barriers_at_the_semiconductors_upper_and_lower_faces_from_the_field_in_its_middle_eV": [0.57, 1.46], "k_mesh": [4, 4, 1], "largest_force_eV_per_angstrom": 0.106, "relaxation_settled": true, "thickest_mixed_layer_angstrom": 0.1, "contact_atoms": 65, "contact_atoms_over_3.6_angstrom_from_the_semiconductors": 48, "structure_from_the_learned_potential": {"lattice_angstrom": [[8.029, 0.0, 0.0], [0.0, 8.029, 0.0], [0.01, -1.992, 42.682]], "species": ["Zr", "Zr", "Zr", "Zr", "Ga", "Ga", "Ga", "Ga", "Ga", "Ga", "Ga", "Ga", "Zr", "Zr", "Zr", "Zr", "As", "As", "As", "As", "Al", "Al", "Al", "Al", "As", "As", "As", "As", "Ga", "Ga", "Ga", "Ga", "As", "As", "As", "As", "Al", "Al", "Al", "Al", "As", "As", "As", "As", "Ga", "Ga", "Ga", "Ga", "As", "As", "As", "As", "Al", "Al", "Al", "Al", "As", "As", "As", "As", "Ga", "Ga", "Ga", "Ga", "As", "As", "As", "As", "Al", "Al", "Al", "Al", "As", "As", "As", "As", "Ga", "Ga", "Ga", "Ga", "Zr", "As", "As", "As", "As", "Zr", "Zr", "Zr", "Zr", "Ga", "Ga", "Ga", "Ga", "Ga", "Ga", "Ga", "Ga", "Zr", "Zr", "Zr", "Zr", "Ga", "Ga", "Ga", "Ga", "Ga", "Ga", "Ga", "Ga", "Zr", "Zr", "Zr", "Zr", "Ga", "Ga", "Ga", "Ga", "Ga", "Ga", "Ga", "Ga", "Zr", "Zr", "Zr", "Zr", "Ga", "Ga", "Ga", "Ga", "Ga", "Ga", "Ga", "Ga"], "cartesian_positions_angstrom": [[2.006, 3.994, -16.073], [6.021, 3.994, -16.073], [2.006, 8.009, -16.073], [6.021, 8.009, -16.073], [4.014, 6.003, -15.618], [8.028, 6.002, -15.618], [8.028, 1.988, -15.617], [4.014, 1.988, -15.616], [2.008, 5.996, -13.887], [6.023, 5.996, -13.887], [2.008, 1.982, -13.886], [6.023, 1.982, -13.886], [4.013, 3.993, -13.26], [4.013, 8.007, -13.26], [8.028, 3.993, -13.259], [8.028, 8.007, -13.26], [6.02, 8.035, -11.369], [2.005, 4.02, -11.369], [6.02, 4.02, -11.369], [2.005, 8.035, -11.369], [6.021, 6.027, -9.944], [2.006, 6.027, -9.944], [6.021, 2.013, -9.944], [2.006, 2.013, -9.944], [4.013, 2.011, -8.524], [-0.001, 6.026, -8.524], [-0.001, 2.011, -8.524], [4.013, 6.026, -8.524], [0.002, 4.018, -7.106], [4.017, 4.018, -7.106], [4.017, 8.032, -7.106], [0.002, 8.032, -7.106], [6.024, 0.0, -5.664], [6.024, 4.015, -5.664], [2.01, 0.0, -5.664], [2.01, 4.015, -5.664], [6.022, 6.022, -4.256], [6.022, 2.007, -4.256], [2.007, 6.022, -4.256], [2.007, 2.007, -4.256], [0.0, 6.022, -2.844], [0.0, 2.007, -2.844], [4.015, 6.022, -2.844], [4.015, 2.007, -2.844], [0.0, 0.0, -1.422], [0.0, 4.015, -1.422], [4.015, 0.0, -1.422], [4.015, 4.015, -1.422], [6.022, 0.0, 0.0], [6.022, 4.015, 0.0], [2.007, 0.0, 0.0], [2.007, 4.015, 0.0], [6.022, 6.022, 1.411], [6.022, 2.007, 1.411], [2.007, 6.022, 1.411], [2.007, 2.007, 1.411], [0.0, 6.022, 2.822], [0.0, 2.007, 2.822], [4.015, 6.022, 2.822], [4.015, 2.007, 2.822], [0.0, 0.0, 4.245], [0.0, 4.015, 4.245], [4.015, 0.0, 4.245], [4.015, 4.015, 4.245], [6.025, -0.017, 5.681], [6.025, 4.025, 5.68], [2.006, -0.017, 5.681], [2.005, 4.024, 5.68], [1.912, 2.004, 7.052], [6.111, 2.005, 7.052], [1.992, 6.018, 7.119], [6.033, 6.019, 7.119], [4.011, 1.997, 8.358], [8.028, 6.014, 8.535], [4.012, 6.011, 8.549], [8.027, 2.0, 8.573], [4.018, 0.22, 9.921], [4.016, 3.772, 9.924], [8.031, 4.038, 9.984], [8.029, 7.988, 9.983], [4.013, 6.015, 11.367], [6.049, 3.999, 11.483], [1.984, 3.998, 11.483], [1.983, 0.002, 11.482], [6.049, -0.001, 11.483], [2.017, 1.998, 13.394], [6.019, 1.999, 13.395], [6.102, 6.013, 13.533], [1.933, 6.014, 13.535], [0.005, 3.97, 13.962], [0.005, 0.025, 13.962], [4.021, 4.053, 13.971], [4.021, 7.973, 13.97], [6.025, 4.002, 15.736], [2.016, 4.001, 15.734], [6.025, -0.001, 15.735], [2.017, -0.0, 15.736], [4.02, 1.999, 16.134], [0.006, 6.014, 16.146], [0.004, 1.998, 16.167], [4.02, 6.014, 16.21], [2.006, 6.021, 18.109], [2.018, 2.007, 18.092], [6.037, 6.022, 18.109], [6.025, 2.006, 18.093], [4.024, 4.005, 18.118], [4.024, -0.002, 18.118], [0.008, 4.011, 18.111], [0.009, -0.008, 18.111], [4.021, 6.016, 20.054], [4.022, 2.002, 20.042], [0.007, 6.016, 20.052], [0.007, 2.002, 20.042], [2.015, 4.009, 20.461], [2.015, -0.005, 20.461], [6.03, 4.009, 20.461], [6.03, -0.004, 20.461], [4.024, 4.009, 22.324], [4.024, -0.004, 22.324], [0.009, 4.008, 22.322], [0.009, -0.004, 22.322], [2.015, 6.017, 22.723], [2.015, 2.002, 22.723], [6.031, 6.017, 22.723], [6.031, 2.002, 22.723], [0.01, 6.024, 24.673], [0.01, 2.009, 24.673], [4.024, 6.024, 24.673], [4.024, 2.009, 24.672], [2.019, 4.011, 24.666], [2.019, -0.004, 24.666], [6.033, 4.011, 24.666], [6.033, -0.004, 24.666]]}, "structure_relaxed_in_r2scan": {"lattice_angstrom": [[8.029, 0.0, 0.0], [0.0, 8.029, 0.0], [0.011, -2.0, 42.683]], "species": ["Zr", "Zr", "Zr", "Zr", "Ga", "Ga", "Ga", "Ga", "Ga", "Ga", "Ga", "Ga", "Zr", "Zr", "Zr", "Zr", "As", "As", "As", "As", "Al", "Al", "Al", "Al", "As", "As", "As", "As", "Ga", "Ga", "Ga", "Ga", "As", "As", "As", "As", "Al", "Al", "Al", "Al", "As", "As", "As", "As", "Ga", "Ga", "Ga", "Ga", "As", "As", "As", "As", "Al", "Al", "Al", "Al", "As", "As", "As", "As", "Ga", "Ga", "Ga", "Ga", "As", "As", "As", "As", "Al", "Al", "Al", "Al", "As", "As", "As", "As", "Ga", "Ga", "Ga", "Ga", "Zr", "As", "As", "As", "As", "Zr", "Zr", "Zr", "Zr", "Ga", "Ga", "Ga", "Ga", "Ga", "Ga", "Ga", "Ga", "Zr", "Zr", "Zr", "Zr", "Ga", "Ga", "Ga", "Ga", "Ga", "Ga", "Ga", "Ga", "Zr", "Zr", "Zr", "Zr", "Ga", "Ga", "Ga", "Ga", "Ga", "Ga", "Ga", "Ga", "Zr", "Zr", "Zr", "Zr", "Ga", "Ga", "Ga", "Ga", "Ga", "Ga", "Ga", "Ga"], "cartesian_positions_angstrom": [[2.009, 4.005, -16.131], [6.015, 4.005, -16.131], [2.012, 8.018, -16.133], [6.011, 8.018, -16.133], [4.012, 6.01, -15.586], [8.027, 6.011, -15.596], [8.027, 1.995, -15.598], [4.012, 1.997, -15.588], [2.001, 6.013, -13.939], [6.023, 6.013, -13.939], [2.001, 1.996, -13.941], [6.023, 1.996, -13.941], [4.012, 4.003, -13.26], [4.012, 8.02, -13.262], [8.027, 4.003, -13.265], [8.027, 8.02, -13.262], [6.019, 8.026, -11.367], [2.004, 4.012, -11.367], [6.019, 4.012, -11.367], [2.004, 8.026, -11.367], [6.02, 6.02, -9.941], [2.005, 6.02, -9.941], [6.02, 2.006, -9.941], [2.005, 2.006, -9.941], [4.012, 2.006, -8.506], [-0.002, 6.021, -8.506], [-0.002, 2.006, -8.507], [4.012, 6.021, -8.506], [-0.001, 4.014, -7.097], [4.014, 4.014, -7.097], [4.014, 8.029, -7.097], [-0.001, 8.029, -7.097], [6.021, -0.0, -5.664], [6.021, 4.014, -5.664], [2.006, -0.0, -5.664], [2.006, 4.014, -5.664], [6.022, 6.022, -4.256], [6.022, 2.007, -4.256], [2.007, 6.022, -4.256], [2.007, 2.007, -4.256], [0.0, 6.022, -2.844], [0.0, 2.007, -2.844], [4.015, 6.022, -2.844], [4.015, 2.007, -2.844], [0.0, 0.0, -1.422], [0.0, 4.015, -1.422], [4.015, 0.0, -1.422], [4.015, 4.015, -1.422], [6.022, 0.0, 0.0], [6.022, 4.015, 0.0], [2.007, 0.0, 0.0], [2.007, 4.015, 0.0], [6.022, 6.022, 1.411], [6.022, 2.007, 1.411], [2.007, 6.022, 1.411], [2.007, 2.007, 1.411], [0.0, 6.022, 2.822], [0.0, 2.007, 2.822], [4.015, 6.022, 2.822], [4.015, 2.007, 2.822], [0.0, 0.0, 4.245], [0.0, 4.015, 4.245], [4.015, 0.0, 4.245], [4.015, 4.015, 4.245], [6.027, -0.016, 5.678], [6.027, 4.026, 5.678], [2.002, -0.016, 5.677], [2.002, 4.026, 5.678], [1.912, 2.005, 7.051], [6.115, 2.005, 7.052], [1.989, 6.02, 7.12], [6.04, 6.019, 7.12], [4.014, 2.002, 8.34], [8.03, 6.018, 8.548], [4.015, 6.017, 8.527], [8.029, 2.002, 8.581], [4.016, 0.215, 9.887], [4.015, 3.788, 9.886], [8.03, 4.036, 9.998], [8.03, 7.998, 9.999], [4.017, 6.014, 11.368], [6.036, 4.012, 11.482], [1.994, 4.012, 11.482], [1.996, -0.009, 11.483], [6.036, -0.009, 11.483], [2.015, 2.002, 13.371], [6.023, 2.003, 13.37], [6.079, 6.017, 13.508], [1.96, 6.017, 13.51], [0.004, 3.966, 14.026], [0.004, 0.037, 14.026], [4.019, 4.026, 14.048], [4.019, 8.007, 14.047], [6.028, 3.995, 15.777], [2.012, 3.995, 15.777], [6.028, 0.009, 15.777], [2.012, 0.008, 15.778], [4.021, 2.001, 16.247], [0.005, 6.017, 16.166], [0.006, 2.002, 16.232], [4.021, 6.017, 16.252], [2.0, 6.018, 18.148], [2.018, 2.003, 18.157], [6.042, 6.018, 18.148], [6.025, 2.003, 18.157], [4.022, 4.009, 18.178], [4.021, -0.004, 18.178], [0.007, 4.017, 18.16], [0.007, -0.012, 18.16], [4.021, 6.017, 20.096], [4.021, 2.003, 20.112], [0.007, 6.017, 20.099], [0.007, 2.003, 20.094], [2.017, 4.014, 20.432], [2.017, -0.008, 20.432], [6.026, 4.014, 20.432], [6.027, -0.008, 20.433], [4.022, 4.015, 22.356], [4.022, -0.008, 22.356], [0.008, 4.01, 22.342], [0.008, -0.004, 22.342], [2.006, 6.018, 22.669], [2.01, 2.003, 22.661], [6.038, 6.018, 22.669], [6.034, 2.003, 22.662], [0.008, 6.02, 24.629], [0.008, 2.005, 24.626], [4.023, 6.02, 24.614], [4.023, 2.005, 24.616], [2.015, 4.01, 24.597], [2.015, -0.002, 24.598], [6.031, 4.01, 24.597], [6.031, -0.003, 24.597]]}}, {"contact_face": "(010)", "contact_strains_percent": [0.8, -2.7], "area_angstrom2": 80.6, "formula": "Al20As46Ga69Zr32", "electron_barrier_eV": 0.91, "hole_barrier_eV": 0.83, "interface_energy_J_per_m2": 0.69, "rough_electron_barriers_at_the_semiconductors_upper_and_lower_faces_from_the_field_in_its_middle_eV": [0.84, 0.98], "k_mesh": [4, 4, 1], "largest_force_eV_per_angstrom": 0.036, "relaxation_settled": true, "thickest_mixed_layer_angstrom": 0.8, "contact_atoms": 81, "contact_atoms_over_3.6_angstrom_from_the_semiconductors": 57, "structure_from_the_learned_potential": {"lattice_angstrom": [[4.015, 8.029, 0.0], [-8.029, 4.015, 0.0], [-0.48, 2.549, 42.857]], "species": ["Zr", "Zr", "Zr", "Zr", "Ga", "Zr", "Ga", "Ga", "Ga", "Ga", "Ga", "As", "Ga", "Ga", "Ga", "Zr", "Zr", "Zr", "Zr", "Zr", "As", "As", "As", "As", "As", "Al", "Al", "Al", "Al", "Al", "As", "As", "As", "As", "As", "Ga", "Ga", "Ga", "Ga", "Ga", "As", "As", "As", "As", "As", "Al", "Al", "Al", "Al", "Al", "As", "As", "As", "As", "As", "Ga", "Ga", "Ga", "Ga", "Ga", "As", "As", "As", "As", "As", "Al", "Al", "Al", "Al", "Al", "As", "As", "As", "As", "As", "Ga", "Ga", "Ga", "Ga", "Ga", "As", "As", "As", "As", "As", "Al", "Al", "Al", "Al", "Al", "As", "As", "As", "As", "As", "Ga", "Ga", "Ga", "Ga", "As", "As", "Zr", "Zr", "Ga", "As", "As", "As", "Zr", "Zr", "Zr", "Zr", "Zr", "Ga", "Ga", "Ga", "Ga", "Ga", "Ga", "Ga", "Ga", "Ga", "Ga", "Zr", "Zr", "Zr", "Zr", "Zr", "Ga", "Ga", "Ga", "Ga", "Ga", "Ga", "Ga", "Ga", "Ga", "Ga", "Zr", "Zr", "Zr", "Zr", "Zr", "Ga", "Ga", "Ga", "Ga", "Ga", "Ga", "Ga", "Ga", "Ga", "Ga", "Zr", "Zr", "Zr", "Zr", "Zr", "Ga", "Ga", "Ga", "Ga", "Ga", "Ga", "Ga", "Ga", "Ga", "Ga"], "cartesian_positions_angstrom": [[-1.418, 7.387, -16.099], [1.134, 4.153, -16.08], [-4.464, 4.94, -16.117], [-3.813, 10.559, -16.074], [-0.99, 10.144, -15.945], [-2.131, 1.788, -16.071], [-1.651, 4.594, -15.751], [-7.319, 5.382, -15.758], [1.426, 7.013, -15.651], [-4.162, 7.739, -15.528], [-0.146, 5.798, -13.933], [-3.421, 3.21, -13.958], [-2.628, 8.913, -13.86], [-5.719, 6.53, -13.864], [3.14, 8.306, -13.873], [-6.102, 3.694, -13.597], [0.14, 8.542, -13.415], [2.582, 5.473, -13.347], [-0.475, 3.134, -13.29], [-2.846, 5.963, -13.227], [1.915, 7.96, -11.512], [-1.804, 7.986, -11.484], [1.638, 3.892, -11.435], [-1.931, 4.123, -11.266], [-5.927, 4.079, -11.126], [1.954, 5.964, -10.007], [-2.014, 1.996, -9.998], [-2.018, 9.98, -9.976], [-1.951, 6.071, -9.865], [-6.028, 6.075, -9.835], [-4.046, 9.997, -8.587], [0.001, 9.994, -8.556], [-0.044, 2.013, -8.507], [0.039, 6.058, -8.481], [-3.991, 6.081, -8.494], [-4.014, 4.008, -7.14], [-4.021, 12.018, -7.132], [-0.02, 4.016, -7.079], [0.032, 8.056, -7.058], [-4.013, 8.057, -7.068], [-6.022, 4.008, -5.7], [2.0, 4.016, -5.665], [2.035, 8.027, -5.659], [-2.028, 4.016, -5.673], [-1.997, 8.038, -5.662], [-2.007, 10.037, -4.256], [-6.022, 6.022, -4.256], [2.007, 6.022, -4.256], [-2.007, 2.007, -4.256], [-2.007, 6.022, -4.256], [0.0, 10.037, -2.844], [-4.015, 6.022, -2.844], [-4.015, 10.037, -2.844], [0.0, 2.007, -2.844], [0.0, 6.022, -2.844], [-4.015, 4.015, -1.422], [-4.015, 8.029, -1.422], [0.0, 0.0, -1.422], [0.0, 4.015, -1.422], [0.0, 8.029, -1.422], [-6.022, 4.015, 0.0], [2.007, 4.015, 0.0], [2.007, 8.029, 0.0], [-2.007, 4.015, 0.0], [-2.007, 8.029, 0.0], [-2.007, 10.037, 1.411], [-6.022, 6.022, 1.411], [2.007, 6.022, 1.411], [-2.007, 2.007, 1.411], [-2.007, 6.022, 1.411], [0.0, 10.037, 2.822], [-4.015, 6.022, 2.822], [-4.015, 10.037, 2.822], [0.0, 2.007, 2.822], [0.0, 6.022, 2.822], [-4.015, 4.015, 4.245], [-4.015, 8.029, 4.245], [0.0, 0.0, 4.245], [0.0, 4.015, 4.245], [0.0, 8.029, 4.245], [-6.022, 4.015, 5.712], [2.01, 4.012, 5.649], [2.02, 8.026, 5.685], [-2.012, 4.034, 5.686], [-2.016, 8.0, 5.671], [-1.97, 2.022, 7.058], [2.088, 5.995, 7.064], [-2.075, 9.99, 7.081], [-5.976, 6.067, 7.099], [-2.122, 6.026, 7.128], [0.011, 5.93, 8.39], [-0.0, 9.992, 8.426], [0.031, 2.06, 8.52], [-4.011, 9.78, 8.569], [-4.08, 6.25, 8.643], [-4.274, 4.099, 9.665], [-7.894, 3.945, 9.654], [0.134, 7.874, 9.75], [-0.102, 4.056, 9.952], [-2.243, 4.285, 11.148], [2.242, 8.022, 11.322], [-4.142, 9.714, 11.391], [-3.643, 1.977, 11.461], [-3.551, 6.538, 11.439], [-6.152, 3.802, 11.504], [-1.492, 7.984, 11.647], [1.366, 4.581, 11.806], [0.628, 6.771, 13.358], [-0.195, 0.943, 13.444], [-5.017, 7.472, 13.662], [-1.824, 9.933, 13.65], [-2.676, 4.27, 13.761], [0.117, 3.811, 14.005], [-4.594, 10.277, 14.122], [-3.006, 1.514, 14.146], [-5.403, 4.716, 14.156], [-2.252, 7.055, 14.182], [1.799, 5.092, 15.768], [-0.599, 8.28, 15.818], [-3.041, 11.545, 15.839], [-1.442, 2.658, 15.93], [-3.83, 5.897, 16.039], [-0.954, 5.47, 16.262], [-6.678, 6.332, 16.257], [2.196, 7.878, 16.272], [-3.408, 8.736, 16.328], [-4.264, 3.054, 16.343], [-1.816, 9.905, 18.275], [-0.209, 1.08, 18.228], [-2.622, 4.297, 18.233], [-5.036, 7.505, 18.234], [0.582, 6.713, 18.23], [-4.627, 10.318, 18.26], [1.018, 9.522, 18.255], [-5.433, 4.715, 18.238], [0.202, 3.896, 18.259], [-2.216, 7.089, 18.234], [-3.422, 8.699, 20.188], [2.196, 7.902, 20.174], [-4.232, 3.096, 20.192], [-6.634, 6.292, 20.187], [-1.01, 5.502, 20.179], [-3.027, 11.514, 20.611], [-1.418, 2.69, 20.589], [-3.823, 5.896, 20.592], [1.796, 5.095, 20.605], [-0.612, 8.311, 20.608], [-4.628, 10.319, 22.446], [0.994, 9.512, 22.439], [-5.435, 4.693, 22.473], [0.196, 3.902, 22.456], [-2.216, 7.104, 22.45], [-1.806, 9.91, 22.874], [-0.229, 1.101, 22.865], [-2.611, 4.284, 22.874], [-5.028, 7.503, 22.863], [0.59, 6.71, 22.873], [-4.216, 3.075, 24.826], [-6.656, 6.319, 24.823], [-0.99, 5.498, 24.822], [-3.434, 8.732, 24.787], [2.191, 7.917, 24.805], [-3.04, 11.536, 24.775], [-1.413, 2.703, 24.831], [-3.806, 5.896, 24.78], [1.806, 5.093, 24.805], [-0.606, 8.32, 24.833]]}, "structure_relaxed_in_r2scan": {"lattice_angstrom": [[4.015, 8.029, 0.0], [-8.029, 4.015, 0.0], [-0.428, 2.574, 42.826]], "species": ["Zr", "Zr", "Zr", "Zr", "Ga", "Zr", "Ga", "Ga", "Ga", "Ga", "Ga", "As", "Ga", "Ga", "Ga", "Zr", "Zr", "Zr", "Zr", "Zr", "As", "As", "As", "As", "As", "Al", "Al", "Al", "Al", "Al", "As", "As", "As", "As", "As", "Ga", "Ga", "Ga", "Ga", "Ga", "As", "As", "As", "As", "As", "Al", "Al", "Al", "Al", "Al", "As", "As", "As", "As", "As", "Ga", "Ga", "Ga", "Ga", "Ga", "As", "As", "As", "As", "As", "Al", "Al", "Al", "Al", "Al", "As", "As", "As", "As", "As", "Ga", "Ga", "Ga", "Ga", "Ga", "As", "As", "As", "As", "As", "Al", "Al", "Al", "Al", "Al", "As", "As", "As", "As", "As", "Ga", "Ga", "Ga", "Ga", "As", "As", "Zr", "Zr", "Ga", "As", "As", "As", "Zr", "Zr", "Zr", "Zr", "Zr", "Ga", "Ga", "Ga", "Ga", "Ga", "Ga", "Ga", "Ga", "Ga", "Ga", "Zr", "Zr", "Zr", "Zr", "Zr", "Ga", "Ga", "Ga", "Ga", "Ga", "Ga", "Ga", "Ga", "Ga", "Ga", "Zr", "Zr", "Zr", "Zr", "Zr", "Ga", "Ga", "Ga", "Ga", "Ga", "Ga", "Ga", "Ga", "Ga", "Ga", "Zr", "Zr", "Zr", "Zr", "Zr", "Ga", "Ga", "Ga", "Ga", "Ga", "Ga", "Ga", "Ga", "Ga", "Ga"], "cartesian_positions_angstrom": [[-1.452, 7.351, -16.102], [1.062, 4.165, -16.081], [-4.552, 4.916, -16.109], [-3.86, 10.565, -16.086], [-1.039, 10.107, -15.879], [-2.195, 1.766, -16.094], [-1.74, 4.563, -15.727], [-7.394, 5.4, -15.7], [1.388, 7.004, -15.584], [-4.216, 7.716, -15.495], [-0.215, 5.786, -13.953], [-3.431, 3.201, -13.979], [-2.667, 8.941, -13.885], [-5.795, 6.521, -13.854], [3.074, 8.296, -13.895], [-6.143, 3.697, -13.591], [0.104, 8.504, -13.377], [2.51, 5.445, -13.318], [-0.564, 3.14, -13.256], [-2.916, 5.94, -13.184], [1.969, 7.982, -11.516], [-1.967, 7.994, -11.481], [1.604, 3.854, -11.408], [-2.033, 4.11, -11.228], [-5.867, 4.044, -11.119], [1.974, 5.935, -10.019], [-2.015, 1.998, -9.965], [-2.007, 9.965, -9.954], [-1.954, 6.071, -9.856], [-6.016, 6.039, -9.831], [-4.043, 10.001, -8.569], [0.003, 9.972, -8.524], [-0.033, 2.004, -8.496], [0.054, 6.064, -8.482], [-3.985, 6.076, -8.472], [-4.013, 4.003, -7.132], [-4.019, 12.017, -7.121], [-0.008, 4.014, -7.09], [0.04, 8.04, -7.041], [-4.01, 8.056, -7.059], [-6.021, 4.006, -5.693], [2.001, 4.019, -5.662], [2.04, 8.026, -5.647], [-2.019, 4.017, -5.678], [-1.995, 8.036, -5.655], [-2.007, 10.037, -4.256], [-6.022, 6.022, -4.256], [2.007, 6.022, -4.256], [-2.007, 2.007, -4.256], [-2.007, 6.022, -4.256], [0.0, 10.037, -2.844], [-4.015, 6.022, -2.844], [-4.015, 10.037, -2.844], [0.0, 2.007, -2.844], [0.0, 6.022, -2.844], [-4.015, 4.015, -1.422], [-4.015, 8.029, -1.422], [0.0, 0.0, -1.422], [0.0, 4.015, -1.422], [0.0, 8.029, -1.422], [-6.022, 4.015, 0.0], [2.007, 4.015, 0.0], [2.007, 8.029, 0.0], [-2.007, 4.015, 0.0], [-2.007, 8.029, 0.0], [-2.007, 10.037, 1.411], [-6.022, 6.022, 1.411], [2.007, 6.022, 1.411], [-2.007, 2.007, 1.411], [-2.007, 6.022, 1.411], [0.0, 10.037, 2.822], [-4.015, 6.022, 2.822], [-4.015, 10.037, 2.822], [0.0, 2.007, 2.822], [0.0, 6.022, 2.822], [-4.015, 4.015, 4.245], [-4.015, 8.029, 4.245], [0.0, 0.0, 4.245], [0.0, 4.015, 4.245], [0.0, 8.029, 4.245], [-6.024, 4.014, 5.698], [2.004, 4.01, 5.633], [2.018, 8.013, 5.673], [-2.007, 4.04, 5.67], [-2.014, 8.008, 5.664], [-1.96, 2.019, 7.038], [2.083, 5.984, 7.066], [-2.076, 9.998, 7.087], [-5.965, 6.061, 7.089], [-2.132, 6.026, 7.127], [0.006, 5.932, 8.389], [0.021, 10.016, 8.41], [0.032, 2.051, 8.499], [-4.018, 9.749, 8.552], [-4.082, 6.255, 8.632], [-4.283, 4.11, 9.683], [-7.838, 3.92, 9.616], [0.115, 7.9, 9.721], [-0.103, 4.048, 9.965], [-2.248, 4.314, 11.157], [2.305, 8.056, 11.323], [-4.138, 9.74, 11.424], [-3.542, 1.958, 11.498], [-3.445, 6.583, 11.535], [-6.14, 3.817, 11.521], [-1.445, 8.04, 11.67], [1.339, 4.641, 11.831], [0.627, 6.798, 13.416], [-0.217, 0.979, 13.49], [-5.01, 7.513, 13.653], [-1.814, 9.952, 13.645], [-2.702, 4.308, 13.779], [0.118, 3.856, 14.056], [-4.586, 10.287, 14.19], [-3.0, 1.542, 14.2], [-5.441, 4.732, 14.215], [-2.235, 7.109, 14.231], [1.772, 5.114, 15.795], [-0.605, 8.319, 15.891], [-3.028, 11.549, 15.894], [-1.425, 2.691, 15.932], [-3.84, 5.935, 16.053], [-0.988, 5.5, 16.313], [-6.672, 6.334, 16.334], [2.201, 7.915, 16.299], [-3.418, 8.736, 16.379], [-4.25, 3.103, 16.382], [-1.822, 9.932, 18.299], [-0.218, 1.088, 18.263], [-2.619, 4.305, 18.285], [-5.04, 7.531, 18.276], [0.597, 6.711, 18.249], [-4.64, 10.336, 18.275], [0.994, 9.522, 18.282], [-5.442, 4.727, 18.306], [0.195, 3.912, 18.278], [-2.216, 7.11, 18.291], [-3.436, 8.737, 20.22], [2.196, 7.914, 20.221], [-4.23, 3.101, 20.23], [-6.649, 6.327, 20.222], [-1.003, 5.505, 20.214], [-3.021, 11.536, 20.601], [-1.425, 2.704, 20.591], [-3.826, 5.911, 20.595], [1.794, 5.11, 20.598], [-0.625, 8.32, 20.594], [-4.63, 10.333, 22.463], [0.986, 9.529, 22.448], [-5.439, 4.706, 22.475], [0.192, 3.914, 22.477], [-2.218, 7.121, 22.448], [-1.824, 9.921, 22.848], [-0.227, 1.107, 22.835], [-2.62, 4.305, 22.843], [-5.026, 7.518, 22.829], [0.588, 6.726, 22.838], [-4.231, 3.102, 24.79], [-6.649, 6.32, 24.775], [-0.996, 5.519, 24.789], [-3.44, 8.716, 24.777], [2.193, 7.932, 24.79], [-3.061, 11.526, 24.761], [-1.428, 2.705, 24.787], [-3.833, 5.905, 24.747], [1.805, 5.119, 24.775], [-0.599, 8.336, 24.783]]}}], "notes_on_the_results": {"notes": ["the search could add or remove atoms at the chemical potentials given, as if from a reservoir, and the interface energy includes what that gained; had the two crystals been their only source, with pure elements left over or the alloy's proportions shifted, the same cells would give 1.41 J/m², or less if those elements reacted in turn", "along (001) this ordered alloy is a stack of pure planes, and the search tried only three of each face's four endings, so which parent compound's layer meets the contact, and a surplus of up to a plane, may come from that limit or from only a slight preference"]}, "run_times": ["structure search with the learned potential PET-MAD, 2 runs (133 to 167 atoms): 814 to 816 s each on 16 vCPUs (AMD EPYC).", "r²SCAN relaxation in our DFT code, 2 runs (133 to 167 atoms): 120 to 482 s each on 16 vCPUs (AMD EPYC, Intel Xeon).", "r²SCAN single point in our DFT code (133 atoms): 1,179 s on 16 vCPUs (AMD EPYC).", "r²SCAN single point in our DFT code (167 atoms): 204 s on 60 vCPUs (AMD EPYC)."]}